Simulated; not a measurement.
{"formula": "KAgHfTe2Se", "space_group": "P2_1/m", "property": "point defect", "of": {"defect": "Al on Hf's site"}, "method": {"name": "HSE06 supercell at one k-point, with the atoms held where r²SCAN+rVV10 left them after a search in PBEsol, and corrected for its size", "program": "VASP 6.6.1, with our DFT code for the band gap and the permittivities, and pydefect 0.10.1 for the correction"}, "notes": ["Charges from +1 to −1 were calculated, in a supercell of 48 atoms whose images lie 10.9 Å apart. There, at one mean-value k-point, away from Γ, VASP relaxed eight defect structures with PBEsol, and then, with r²SCAN+rVV10, the best at each charge that the defect held. A relaxation stops, often at its first step in the second functional, once it is predicted to gain under 4 meV more in the first or 8 meV in the second, and that gain is counted. One that runs out of steps may have up to 50 meV left. The size correction (after Kumagai and Oba) uses a static permittivity of 9 to 25 by axis, from our DFT code's perturbation theory with r²SCAN. That functional gives this crystal a direct gap of only 0.35 eV, so the permittivity is a rough one, from a coarse k-mesh that avoids the points of high symmetry.", "Only the nearest neighbours are listed, so longer bonds may be left out.", "A shallow level's depth isn't the hybrid's own, since the model takes its mass and permittivity from the study in r²SCAN.", "The remaining notes are on the crystal's structure and ground state.", "r²SCAN+rVV10 puts Cu's and Ag's filled d levels too high, so such a compound's gap is typically 0.6 to 1.1 eV too narrow, and can close."], "values": {"host_band_gap_eV": 0.62, "stable_charges": [0, -1], "transition_levels": [{"charges": "0/-1", "above_valence_band_eV": 0.03, "below_conduction_band_eV": 0.59, "kind": "shallow acceptor"}]}, "structure": {"cell": {"a": 8.557, "b": 4.096, "c": 10.297, "beta": 109.94}, "sites": [["K", "2e", 0.2404, 0.25, 0.2254], ["Ag", "2e", 0.4261, 0.25, 0.8989], ["Hf", "2e", 0.8219, 0.25, 0.3454], ["Te", "2e", 0.4067, 0.25, 0.6268], ["Te", "2e", 0.7803, 0.25, 0.0597], ["Se", "2e", 0.9594, 0.25, 0.627]], "relaxed_in": "r²SCAN+rVV10", "starting_structure": "a calculated one from the Open Quantum Materials Database"}, "ground_state": {"method": "r²SCAN+rVV10", "program": "our DFT code", "energy_above_hull_meV_per_atom": 0, "magnetic_order": "none"}, "notes_on_the_results": {"notes": ["VASP then ran HSE06 on two of the defect's structures and on the perfect cell, with the atoms held. Those are the states that were stable in r²SCAN or might become so, and the hybrid hasn't tested any other charge. The valence-band top is the perfect cell's highest level, moved by r²SCAN's step from its k-point to the true top, and the gap of 0.6 eV is HSE06's by our DFT code. These values leave out spin–orbit coupling, which narrows the ground state's gap by 0.04 eV.", "As the Fermi level rises through the gap, the defect's charge goes from 0 to −1. (0/−1) is shallow: no deeper state of its hole was found, and a hydrogen-like model with a calculated band mass of 0.44 free-electron masses binds it by roughly 0.028 eV. No positive state was found to be stable in the gap.", "Counting from the valence-band top, the study from r²SCAN+rVV10's energies, in the same gap, has (0/−1) shallow, about 0.028 eV from the valence-band top by a hydrogen-like model.", "At a charge of −1, it has 3 Se at 2.54 to 2.73 Å and 3 Te at 2.76 to 2.85 Å, where Hf had 3 Se at 2.73 Å and 3 Te at 2.84 to 2.91 Å."], "on_the_method": {"known_error": "Only two deep acceptors' levels were checked, which were 0.06 and 0.13 eV deeper than measured."}}, "run_times": {"this_property": ["Our DFT code, r²SCAN single point, 2 runs (12 atoms): 18 s (32 k-points) and 43 s (120 k-points) on 4 vCPUs (Intel Xeon).", "Our DFT code, r²SCAN single point with band energies, 2 runs (12 atoms, 72 k-points): 15 s (bands at 120 k-points) and 21 s (bands at 37 k-points) on 16 vCPUs.", "Our DFT code, r²SCAN single point with band energies (12 atoms, 70 k-points, bands at 4 k-points): 27 s on 4 vCPUs (Intel Xeon).", "Our DFT code, HSE06 single point with band energies, 2 runs (12 atoms, 48 k-points): 6.0 min (bands at 3 k-points) and 6.5 min (bands at 5 k-points) on 16 vCPUs (Intel Xeon).", "Our DFT code, HSE06 single point (12 atoms, 48 k-points): 2.9 min on 16 vCPUs (Intel Xeon).", "Our DFT code, r²SCAN DFPT permittivity and Born charges with their ground state (12 atoms, 30 k-points): 5.8 min on 16 vCPUs (Intel Xeon).", "Our DFT code, r²SCAN DFPT Γ-point phonons with their ground state (12 atoms, 30 k-points): 23 min on 16 vCPUs (Intel Xeon).", "pydefect, finite-size charge corrections, 13 runs: 2 to 3 s each on 4 vCPUs, summing to 31 s.", "Its runs, timed or not, include those on the perfect crystal, and the semilocal search for the defect's structures."]}}